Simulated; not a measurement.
{"formula": "Mg2Si", "space_group": "Pnma", "property": "Seebeck coefficient against doping and temperature", "of": {"carriers": "electrons"}, "method": {"name": "Boltzmann equation at a constant relaxation time, on HSE06's bands with spin–orbit coupling, as our own script fitted them to its levels and r²SCAN's", "program": "The DFT code and BoltzTraP2 26.3.1", "known_error": "In our tests on five undoped semimetals at 300 K, it had the wrong sign in two, and missed the measured coefficients by 8 to 79 μV/K, while it gave another, Fe₂VAl, a false gap of about 1 eV. In later tests with the DFT code on ScAs and WSi₂, whose bands overlap by over 1 eV, it had the right signs, and missed their small coefficients by up to 7 μV/K. Our only test on a doped crystal whose bands overlap by over 0.1 eV in r²SCAN was Cu₃SbSe₄, which is really a semiconductor, and there it missed measured coefficients by up to 370 μV/K."}, "notes": ["Each mass is that of one parabolic band with as many electrons and the same conductivity or Seebeck coefficient. Those are of the electrons alone, and count the undoped crystal's own among them.", "The values without an axis are for grains of all orientations side by side.", "While one sign of carrier conducts, the coefficient depends on how the relaxation time changes with energy, and not on its length. The second set of values has scattering in proportion to the density of states, which in doped crystals missed measurements by more, nearly always falling short, and sometimes had the wrong sign. Among undoped semimetals it had the measured sign in CoSi, NbP, NbAs, TaAs and ScAs, but on r²SCAN's bands not in Fe₂VAl.", "Doping only moves the Fermi level in the static crystal's bands, which is crude at 10²¹ per cm³. Phonon drag and polarons are left out, and whether the crystal can be so doped or so heated isn't calculated."], "caution": "Some of these results are doubtful; see the notes after them.", "structure": {"cell": {"a": 6.993, "b": 4.197, "c": 7.99}, "sites": [["Mg", "4c", 0.0318, 0.25, 0.166], ["Mg", "4c", 0.1402, 0.25, 0.5613], ["Si", "4c", 0.253, 0.25, 0.876]], "relaxed_in": "r²SCAN", "starting_structure": "a calculated one from the Open Quantum Materials Database"}, "values": {"seebeck_coefficient_microvolt_per_K": null}, "ground_state": {"method": "r²SCAN", "program": "dft", "energy_above_hull_meV_per_atom": 89, "magnetic_order": "none"}, "notes_on_the_results": {"notes": ["The fit to HSE06's levels misses by more than our check allows. The interpolation puts a band edge 43 meV beyond every calculated level, which is more than our check allows. So the figures are only a guide, and aren't counted as this crystal's values.", "The bands are r²SCAN's, corrected by a fit to HSE06's own levels at 86 k-points. Near the edges the fit misses a point that is left out of it by about 31 meV, on average.", "The bands have an overlap of 0.97 eV, against an overlap of 0.89 eV in r²SCAN with spin–orbit coupling. A narrow gap or an overlap can change much with the method, and these results with it. HSE06 was made self-consistent on a thin k-mesh, which can widen a narrow gap by about 0.05 eV.", "Within 0.3 eV of their bottom, the conduction bands have minima at a point near k = (0, 0.39, 0) (2 valleys). Here k is in the reciprocal axes of the conventional cell. Valleys with a barrier of under 15 meV between them count as one.", "BoltzTraP2 interpolated the bands from 760 k-points that symmetry leaves distinct, and misses further points in and around the overlap by about 11 meV.", "If the real crystal has a gap, even HSE06 may leave it too narrow or closed, since the structure was relaxed without one, which can move the bonds that set it.", "The undoped crystal's own electrons and holes change the coefficient by 10 μV/K or more up to 10²⁰ per cm³ at 300 K, up to 10²¹ at 600 K and up to 10²¹ at 900 K, and the second set's often at heavier doping and lower temperature too. Those values, of which some even have their sign reversed, hang on the overlap, and on giving electrons and holes the same relaxation time.", "The undoped values hang on the overlap, and the coefficient above all on the assumption that electrons and holes have the same relaxation time. At 300, 600 and 900 K the two sets disagree even in its sign, so the bands alone don't settle it.", "The highest power factor is sought among the dopings of 10¹⁷ to 10²¹ per cm³ that give the coefficient the carriers' own sign, and leave the Fermi level within 0.5 eV of the overlap. At 300, 600 and 900 K it is still rising at one of those limits. At 300, 600 and 900 K its coefficient is under 100 μV/K in size, so the carriers' own conduction of heat would leave a poor thermoelectric.", "The remaining notes are on the crystal's structure and ground state.", "The crystal lies 89 meV per atom above another structure of this formula, a measured one (COD 1537740) in space group Fm-3m."]}, "run_times": {"this_property": ["r²SCAN+SOC single point with band energies, 11 runs (12 atoms, 224 k-points): from 9 s (bands at 4 k-points) to 32 s (bands at 122 k-points) on 16 vCPUs, summing to 4.1 min.", "Gaussian-process model of a hybrid's correction to the bands, 5 runs: 2 s each on 4 vCPUs (Intel Xeon), summing to 10 s.", "HSE06+SOC single point with band energies, 4 runs (12 atoms, 16 k-points, light settings): from 5.7 min to 8.0 min (both of those: bands at 18 k-points) on 16 vCPUs (AMD EPYC), summing to 27 min.", "BoltzTraP2, band interpolation and Boltzmann transport (12 atoms, 12 bands, 760 irreducible k-points): 18 s on 4 vCPUs (Intel Xeon).", "BoltzTraP2, band interpolation and search for valleys (12 atoms, 12 bands, 760 irreducible k-points): 15 s on 4 vCPUs (Intel Xeon).", "Together these used 8.5 vCPU-hours."]}}